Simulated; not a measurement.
{"formula": "LiSbF6", "space_group": "R-3", "property": "point defect", "of": {"defect": "Li on Sb's site"}, "method": {"name": "r²SCAN supercell at one k-point, searched from several starting structures in PBEsol, corrected for its size, and set against HSE06's band edges", "program": "VASP 6.6.1, with our DFT code for the band edges and the permittivity, and pydefect 0.10.1 for the correction"}, "notes": ["Charges from 0 to −4 were calculated, in a supercell of 64 atoms whose images lie 10.2 Å apart. There, at one mean-value k-point, away from Γ, VASP relaxed 17 defect structures with PBEsol, and then, with r²SCAN, the best at each charge that the defect held. A relaxation stops, often at its first step in the second functional, once it is predicted to gain under 4 meV more in the first or 8 meV in the second, and that gain is counted. One that runs out of steps may have up to 50 meV left. The size correction (after Kumagai and Oba) uses a static permittivity of 4.7 to 5.2 by axis.", "Only the nearest neighbours are listed, so longer bonds may be left out.", "The remaining notes are on the crystal's structure and ground state.", "The gap of a halide in r²SCAN is typically 25 to 35% too narrow, by our tests."], "caution": "Some of these results are doubtful; see the notes after them.", "values": {"stable_charges": null, "transition_levels": null, "formation_energy_with_fermi_level_at_valence_band_top_eV": null, "formation_energy_with_fermi_level_in_mid_gap_eV": null}, "structure": {"cell": {"a": 5.09, "c": 13.609}, "sites": [["Li", "3a", 0, 0, 0], ["Sb", "3b", 0, 0, 0.5], ["F", "18f", 0.0113, 0.3856, 0.2471]], "relaxed_in": "r²SCAN", "starting_structure": "a calculated one from the Materials Project"}, "ground_state": {"method": "r²SCAN", "program": "our DFT code", "energy_above_hull_meV_per_atom": 0, "magnetic_order": "none"}, "notes_on_the_results": {"notes": ["The band edges are HSE06's, by our DFT code, 7.8 eV apart. Aligned by the mean electrostatic potential, HSE06's valence-band top lies 1.16 eV below r²SCAN's, and its conduction-band bottom 0.48 eV above r²SCAN's, whose gap is 6.12 eV with the supercell's settings. These values leave out spin–orbit coupling, which hardly changes the ground state's gap. Unless it is said below, a deep level stays put while those edges move, so its depth changes by that edge's shift.", "The defect's levels aren't settled, since at a charge of 0, −2, −3 and −4 a run didn't finish or didn't settle.", "The study goes on without counting those runs of the defect, so none of the numbers below is settled. That leaves no calculated state at a charge of 0 and −3, though one there may be stable. It may lie far lower, so any formation energy below may be far too high, and any charge beyond those that were calculated is a guess. As the Fermi level rises through the gap, the defect's charge goes from 0 to −1, then −4. (0/−1) isn't settled: at a charge of 0, a state that holds its hole may be missing. (−1/−4) isn't settled: at a charge of −3, a state that holds its hole may be missing. Whatever that state's energy, the charges −2 and −4 cross 4.80 eV above the valence-band top and 2.96 eV below the conduction-band bottom. The charge of −1 may not be stable at all, since the state at a charge of −3 may lie lower. It isn't known whether the defect can turn positive.", "At a charge of −4, it has 6 F at 1.81 to 2.20 Å, where Sb had 6 F at 1.89 Å, and lies 0.4 Å off the site, and 3 Li atoms have moved 1.7 to 1.8 Å towards the defect's site. At a charge of −1, with one unpaired electron and 98% of the atoms' spin on two F, it has 5 F at 1.83 to 2.08 Å, where Sb had 6 F at 1.89 Å (of which 2 F are now 2.97 to 3.15 Å away), and lies 1.6 Å off the site, and 2 Li atoms have moved 1.9 to 2.0 Å towards the defect's site, and two F have formed a bond of 1.70 Å.", "Formation energy, not settled: 6.74 eV with the Fermi level in mid-gap (10.38 eV or less at the valence-band top and −5.78 eV at the conduction-band bottom), under the conditions of growth that favour the defect most, with chemical potentials, counted from the elements at 0 K, of −5.25 eV for Li and −10.15 eV for Sb, in equilibrium with F₂ gas at 1000 K and 1 bar and solid LiF from the Materials Project. Under the conditions that favour it least, it costs 6.99 eV more. Where the energy is below zero, the defect would form until it had moved the Fermi level.", "At a charge of −2 the defect can capture a hole from the valence-band top, which frees 5.04 eV. Its luminescence isn't settled, since its levels aren't, so these numbers are only for information. The atoms then move, by 7.2 amu^½ Å in mass-weighted distance, and give 1.74 eV to phonons, so the emission peaks at 3.30 eV. Of that relaxation, 0.60 eV is the correction for the cell's size, mostly for the ions' polarisation beyond it. The motion and its forces are only those within the cell. By the forces that set off that motion, the phonons' mean energy is 31 meV, and so the Huang–Rhys factor is 55. That makes the band 0.55 eV wide at half its height in the cold, and 0.75 eV at 300 K. The two states' parabolas cross 1.6 eV up, which is the classical barrier to capture without light. Any error in HSE06's gap passes into these energies. This capture is at the level (−1/−2), 5.04 eV above the valence-band top and 2.72 eV below the conduction-band bottom. That isn't among the levels above, since the state at a charge of −2 misses being stable by 0.16 eV where it comes nearest. In that state, it has 5 F at 1.77 to 2.05 Å, where Sb had 6 F at 1.89 Å (of which 1 F is now 2.48 Å away), and lies 0.8 Å off the site, and 2 Li atoms have moved 1.9 to 2.0 Å towards the defect's site.", "At a charge of 0, −2 and −4 at least one starting structure didn't settle, or rearranged the whole cell, and is left out. Not every starting structure settled in the search for a distortion that traps a hole at a charge of −4, so a lower state at a charge of −3 may have been missed.", "These further numbers aren't settled. By r²SCAN's own states, at −1, −2 and −4, (−1/−4) lies 2.88 eV below the conduction-band bottom. At a charge of −3 the search for a trapped hole found one that is bound by 7.20 eV, but without the hole that structure relaxes in PBEsol to 0.37 eV below the counted one at −4. With a calculated band mass of 6.5 free-electron masses, a hydrogen-like model would bind the hole at a charge of −3 by roughly 60 eV, though it doesn't hold for so tight an orbit.", "The remaining notes are on the crystal's structure and ground state.", "Learned potentials relaxed some other structures of this formula and put them higher, and DFT didn't calculate them, so one may still be lower."], "on_the_method": {"known_error": "This sort of defect wasn't checked systematically, but donors' levels deeper than 0.1 eV were 0.4 eV from measured ones on average, and anion vacancies' 0.6 eV; formation energies were 0.5 eV off for Schottky and Frenkel pairs, nearly all in halides, and a like calculation of neutral oxygen vacancies was 0.8 eV off."}}, "run_times": {"this_property": ["Our DFT code, r²SCAN single point (8 atoms, 98 k-points): 5 s on 4 vCPUs (AMD EPYC).", "Our DFT code, HSE06 single point with band energies (8 atoms, 4×4×4 k-mesh, bands at 1 k-point): 11 s on 16 vCPUs (AMD EPYC).", "Our DFT code, r²SCAN single point with band energies (8 atoms, 6×6×6 k-mesh, bands at 4 k-points): 4 s on 4 vCPUs (AMD EPYC).", "Our DFT code, r²SCAN DFPT Γ-point phonons, permittivity and Born charges with their ground state (8 atoms, 98 k-points, further k-points of its own for the field's response): 11 s on 16 vCPUs (AMD EPYC).", "pydefect, finite-size charge corrections, 25 runs: 2 to 6 s each on 4 vCPUs, summing to 62 s.", "Its runs, timed or not, include those on the perfect crystal, and any on an element, but not those behind its hull of competing phases."]}}